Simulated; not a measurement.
{"formula": "C10H16B2N2O2", "space_group": "C2/c", "property": "relaxed structure and formation energy", "method": {"name": "r²SCAN+rVV10", "program": "dft", "known_error": "On molecular and organic crystals with hydrogen in our tests, none with a Hubbard U, it put 14 formation energies 0.1 eV per atom below their measured enthalpies, and made volumes 5% too small, on average. Its competing phases and elements may have used any of our builds. Put on one zero, their energies agreed within 0.13 meV per atom in nine of ten, but about one magnetic run in fifty ended in another state."}, "notes": ["The hull is built from a list of measured and predicted phases of these elements, in the same method. Most of those were relaxed by a learned potential and then loosely by DFT, which in a few left the potential's cell as it was.", "The formation energy leaves out zero-point energy, which matters with so much hydrogen.", "The cohesive energy is relative to free atoms, and not to free molecules.", "An organic compound can lie far above the hull and still keep, since its bonds change only over high barriers.", "The groups are judged by their atoms' distances, and leave out bonds to metals.", "A label such as C1 counts that element's sites, in the structure's order.", "The formation energy is relative to graphite, H₂ molecules, α-rhombohedral B, O₂ molecules and N₂ molecules.", "Our list of phases has no other structure of this formula, so none was compared.", "In a crystal of molecules, the gap in r²SCAN+rVV10 was typically 35 to 45% narrower than by G₀W₀ in our tests."], "values": {"formation_energy_eV_per_atom": -0.288, "energy_above_hull_meV_per_atom": 231, "cohesive_energy_eV_per_atom": 4.74, "band_gap_eV": 3.64, "gap_is_direct": false, "least_direct_gap_eV": 3.66, "density_g_per_cm3": 1.31, "volume_Å3_per_atom": 8.65, "magnetic_order": "none", "covalent_groups_of_non_metals_per_formula_unit": {"C10H16B2N2O2": 1}, "dimensions_of_bonding": 0, "is_polar": false, "nearest_neighbours_Å": {"C–H": 1.08, "C–O": 1.36, "B–N": 1.4}, "neighbours": {"C1 and C3": "1 H at 1.08 Å and 2 C at 1.39 Å (C–C–C 120 to 121°)", "C2": "1 O at 1.36 Å and 2 C at 1.39 and 1.41 Å", "C4 and C5": "3 H at 1.09 to 1.10 Å and 1 N at 1.45 Å", "H1, H2, H3, H4, H5, H6, H7 and H8": "1 C at 1.08 to 1.10 Å", "B": "1 N at 1.40 Å, 1 O at 1.41 Å (N–B–O 115°) and 1 B at 1.70 Å", "O": "1 C at 1.36 Å and 1 B at 1.41 Å (C–O–B 121°)", "N": "1 B at 1.40 Å and 2 C at 1.45 Å"}, "lowest_mixture_of_other_formulas": [{"formula": "CH4", "space_group": "I-43m", "share_of_atoms": 0.469, "formation_energy_eV_per_atom": -0.258, "structure_is_from": "the Materials Project"}, {"formula": "C", "share_of_atoms": 0.219}, {"formula": "NH4B3O5", "space_group": "C2/c", "share_of_atoms": 0.163, "formation_energy_eV_per_atom": -1.793, "structure_is_from": "the Materials Project"}, {"formula": "NH3", "space_group": "P2_13", "share_of_atoms": 0.1, "formation_energy_eV_per_atom": -0.365, "structure_is_from": "the Materials Project"}, {"formula": "BN", "space_group": "P6_3/mmc", "share_of_atoms": 0.05, "formation_energy_eV_per_atom": -1.409, "structure_is_from": "the Materials Project"}], "energy_above_that_mixture_meV_per_atom": 231}, "measured": ["Measured at 173 K: a = 11.931 Å, b = 11.105 Å, c = 8.929 Å and β = 90.96° (Lesley et al., New Journal of Chemistry, 2000; COD 7051261). The relaxed volume is 6.4% smaller. In the measured cell, the relaxed fractional coordinates put every atom but H within 0.10 Å of its measured place, and every H within 0.22 Å. A measured place of H is often rough, above all where it was found with X-rays, which hardly see H and put it too near the atom that it is bonded to.", "Measured: volume 9.24 Å³/atom (173 K, diffraction)."], "structure": {"cell": {"a": 11.562, "b": 11.056, "c": 8.661, "beta": 91.4}, "sites": [["C", "8f", 0.0346, 0.0467, 0.1856], ["C", "8f", 0.0361, 0.2657, 0.1856], ["C", "8f", 0.0695, 0.1557, 0.1221], ["C", "8f", 0.1349, 0.3064, 0.7163], ["C", "8f", 0.215, 0.4371, 0.5236], ["H", "8f", 0.0618, 0.0376, 0.6341], ["H", "8f", 0.0845, 0.3062, 0.8206], ["H", "8f", 0.1026, 0.2357, 0.6374], ["H", "8f", 0.1249, 0.158, 0.0228], ["H", "8f", 0.1996, 0.3685, 0.4339], ["H", "8f", 0.2088, 0.4739, 0.9706], ["H", "8f", 0.1971, 0.0762, 0.429], ["H", "8f", 0.2246, 0.2842, 0.7486], ["B", "8f", 0.0555, 0.483, 0.1876], ["O", "8f", 0.0785, 0.3685, 0.1229], ["N", "8f", 0.1307, 0.4244, 0.6439]], "relaxed_in": "r²SCAN+rVV10", "before_relaxation": {"source": "a measured one from the Crystallography Open Database", "space_group": "C2/c", "cell": {"a": 11.931, "b": 11.105, "c": 8.929, "beta": 90.96}, "sites": [["C", "8f", 0.033, 0.051, 0.1876], ["C", "8f", 0.0347, 0.2674, 0.1875], ["C", "8f", 0.0669, 0.1588, 0.1261], ["C", "8f", 0.1338, 0.3067, 0.7178], ["C", "8f", 0.213, 0.4401, 0.5327], ["H", "8f", 0.0553, 0.0231, 0.6438], ["H", "8f", 0.0874, 0.3061, 0.8073], ["H", "8f", 0.1058, 0.2461, 0.6466], ["H", "8f", 0.1129, 0.1584, 0.0402], ["H", "8f", 0.1997, 0.381, 0.4528], ["H", "8f", 0.2078, 0.4784, 0.9911], ["H", "8f", 0.2121, 0.0723, 0.4233], ["H", "8f", 0.2116, 0.288, 0.7461], ["B", "8f", 0.0546, 0.4846, 0.1895], ["O", "8f", 0.0759, 0.371, 0.125], ["N", "8f", 0.1288, 0.4251, 0.6484]]}}, "notes_on_the_results": {"notes": ["DFT reaches this structure both by itself and after a learned potential has taken the relaxation's first steps. No distortion of lower symmetry was looked for, except any that an order of spins or orbitals brings, so the crystal may be unstable against one.", "Its volume ends 6% smaller than in the measured structure from which it began. The calculation leaves out thermal and zero-point expansion.", "The strongest bonds, judged by their lengths, form separate C₁₀H₁₆B₂O₂N₂ groups, and the shortest contact between those is H–H at 2.24 Å. Between atoms other than H it is O–N at 3.36 Å.", "The relaxed crystal is itself among the listed phases, and the Materials Project or the COD lists a sample in its space group.", "No moments survive from a start with parallel spins.", "The band gap is indirect, from Γ to the zone-boundary point k = (0.5, 0.5, 0). The least direct gap lies at a point near k = (0, 0.49, 0). Here k is in the reciprocal axes of the conventional cell."]}, "run_times": {"relaxation_and_ground_state": ["The learned potential PET-MAD, first guess at the structure, which DFT may not use (64 atoms): 17 s on 4 vCPUs (Intel Xeon).", "r²SCAN+rVV10 single point, 2 runs (64 atoms, 16 k-points, spin-polarised): 15 to 20 s each on 16 vCPUs (Intel Xeon).", "r²SCAN+rVV10 relaxation, 4 runs (64 atoms): from 17 s (18 k-points, 7 steps) to 29 s (16 k-points, 13 steps) on 16 vCPUs (Intel Xeon), summing to 92 s.", "r²SCAN+rVV10 single point with band energies, 3 runs (64 atoms, 16 k-points): from 12 s (bands at 10 k-points) to 21 s (bands at 33 k-points) on 16 vCPUs (Intel Xeon), summing to 50 s.", "Together these used 48 vCPU-minutes."]}}